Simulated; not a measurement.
{"formula": "RaNi3V2O8(OH)2", "space_group": "R-3m", "property": "effective masses", "method": {"name": "r²SCAN+U without spin–orbit coupling or phonons, as the bare bands' conductivity masses, averaged over each edge's carriers at 300 K", "program": "The DFT code and BoltzTraP2 26.3.1"}, "notes": ["A carrier's mass is the harmonic mean over directions.", "The distance to the next band is the least at one k-point, among the states within 0.1 eV of the edge.", "The masses are averaged over magnetic domains.", "The moments are held in their order, which a real crystal may have lost at 300 K. Another order, even of nearly the same energy, can halve or double a heavy mass.", "Values are capped at 50 mₑ. A heavier mass is only rough, and the interpolation's noise can make it far too light.", "These masses can depend strongly on the U, and with the same U two codes differed by a quarter in one of our tests. Real carriers in such a crystal may hop as small polarons, which are left out.", "The remaining notes are on the crystal's structure and ground state.", "Nearly all the compounds of Ra from which the hull is built are copies of like elements' compounds, so a missing competing phase is likelier than usual.", "In our tests on oxides of divalent Mn or Ni, the gap in r²SCAN with a U was mostly too narrow, by up to 1.8 eV.", "r²SCAN+U can choose the wrong magnetic order, or give one to a crystal that really has none."], "caution": "Some of these results are doubtful; see the notes after them.", "structure": {"cell": {"a": 5.882, "c": 21.195}, "sites": [["Ra", "3a", 0, 0, 0], ["Ni", "9d", 0.5, 0, 0.5], ["V", "6c", 0, 0, 0.4167], ["O", "6c", 0, 0, 0.2126], ["O", "6c", 0, 0, 0.3381], ["O", "18h", 0.1625, 0.8375, 0.5578], ["H", "6c", 0, 0, 0.2589]], "relaxed_in": "r²SCAN+U (U = 2.4 eV on Ni and 1 eV on V)", "starting_structure": "a guess, made by putting other elements into another crystal's structure, with its cell estimated from like compounds, by learned potentials and a fit to DFT's volumes"}, "values": {"electron_mass_mₑ": 11, "electron_masses_by_direction_mₑ": {"in the ab plane": 10, "along c": 15}, "electron_density_of_states_mass_mₑ": 8.6, "effective_density_of_conduction_states_at_300_K_per_cm3": 6.3e+20, "distance_to_the_next_conduction_band_of_its_spin_eV": 0.0, "hole_mass_mₑ": 7.6, "hole_masses_by_direction_mₑ": {"in the ab plane": 5.1, "along c": "over 50"}, "hole_density_of_states_mass_mₑ": 9.1, "effective_density_of_valence_states_at_300_K_per_cm3": 6.9e+20, "distance_to_the_next_valence_band_of_its_spin_eV": 0.14}, "ground_state": {"method": "r²SCAN+U", "program": "dft", "energy_above_hull_meV_per_atom": 0, "magnetic_order": "antiferromagnetic"}, "notes_on_the_results": {"notes": ["Holes: 5.12 mₑ in the ab plane and 250 along c, with a harmonic mean of 7.60. Their density-of-states mass, with all bands and valleys, is 9.14 mₑ. At the edge's own wavevector, the next band of its spin lies 0.17 eV lower. Among the states within 0.1 eV of the edge, that vertical distance falls to about 0.14 eV.", "The magnetic cell is twice as large as the crystal's primitive cell. That folds the bands, so the next band can be the same one, brought from another wavevector.", "The remaining notes are on the crystal's structure and ground state.", "The crystal's relaxation began in space group C2/m with 18 atoms in the primitive cell, and ended within 0.03 Å of the higher symmetry of space group R-3m."], "on_the_method": {"known_error": "We have no test on magnets or on bands as narrow as its electrons' and holes', whose masses depend strongly on the functional and the U, and whose real carriers often hop as small polarons."}}, "run_times": {"this_property": ["r²SCAN+U single point with band energies, 7 runs (36 atoms, 100 k-points, spin-polarised): from 2.5 min (bands at 8 k-points) to 11 min (bands at 218 k-points) on 16 vCPUs (Intel Xeon), summing to 46 min.", "BoltzTraP2, band interpolation and Boltzmann transport (36 atoms, 20 bands, 232 irreducible k-points): 7 s on 4 vCPUs (Intel Xeon).", "Together these used 12 vCPU-hours."]}}